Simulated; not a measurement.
{"formula": "LaZrGa", "space_group": "P4/nmm", "property": "a calculation that gave no result", "of": {"calculation": "magnetocrystalline anisotropy", "settings": {"functional": "r2SCAN", "self-consistent": false}}, "method": {"name": "magnetocrystalline anisotropy, for the crystal as relaxed in r²SCAN", "program": "dft"}, "notes": ["The remaining notes are on the crystal's structure and ground state.", "r²SCAN can give a metal moments that are too large, or that the real one lacks, and can choose the wrong order."], "structure": {"origin_choice": 2, "cell": {"a": 4.431, "c": 8.048}, "sites": [["La", "2c", 0.25, 0.25, 0.3514], ["Zr", "2a", 0.75, 0.25, 0], ["Ga", "2c", 0.25, 0.25, 0.7687]], "relaxed_in": "r²SCAN", "starting_structure": "a calculated one from the Alexandria database"}, "ground_state": {"method": "r²SCAN", "program": "dft", "energy_above_hull_meV_per_atom": 66, "magnetic_order": "antiferromagnetic"}, "notes_on_the_results": {"notes": ["The anisotropy is not settled, since the spins' response to spin–orbit coupling could not be solved."]}, "run_times": {"this_calculation": ["r²SCAN single point with force-theorem magnetic anisotropy, stopped by an error (12 atoms, 144 k-points, spin-polarised): 52 s on 16 vCPUs (AMD EPYC)."]}}